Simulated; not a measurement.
{"kind": "the pinning of a ferroelectric domain wall by a point defect", "material": "Hf₀.₅Zr₀.₅O₂ (ordered, in planes that alternate along c)", "phase": "the polar orthorhombic phase (Pca2₁), with its long axis a, its polar and spacer layers of oxygen stacked along b, and its polar axis c. Its non-polar parent is taken as the cubic fluorite", "condition": "on its own relaxed lattice", "wall": "180° wall on (100), with the tetragonal pattern kept and the polar layers in register", "domains": "B is A under the operation (−a,b,−c) about a cation's site of the cubic fluorite. The tetragonal pattern is the oxygen columns' alternating shift along a.", "route": "As the wall moves, each oxygen stays within its own tetrahedron of cations.", "defect": "Hf in place of Zr, neutral", "site": "at (0.5, 0, 0.5) of the non-polar parent's cell", "method": "Plane-wave PAW DFT at 0 K, with no applied field and no zero-point energy, in our DFT code, whose builds are named with the runs below. The main method is r²SCAN+rVV10, on whose forces the structures were relaxed. The periodic cell has 192 sites and two walls, and is 42 Å long. Its vectors are held at the clean cell's, midway through a step. The defect repeats every 7.1 Å along the wall, one to 51 Å², and every energy is for that area. One wall was put at 6 places, 2.6 Å apart. At each, the defect began on its own site, wherever the switching had carried that, and its diffusion wasn't searched. Deep in a domain the defect lies 11.8 Å or more from either wall. Each time DFT relaxed it, the learned potential PET-MAD then relaxed 11 shaken copies, and DFT tried the lowest other forms that it found, and those from the wall's other places, if any. PET-MAD also relaxed up to 8 starts each time with one nearby oxygen moved by about 1 Å. DFT tried up to three low forms from those, and any like forms from the other places, short of a hop, which lowered none of the structures. A wall's stated distance leaves out any slide or lean of under a fifth of a step. At its lowest place, the host's moves and any empty site count from a clean cell whose wall lies only about there, which can shift them by 0.1 Å or more. A climbing elastic band joins each place to the next. It began on the clean wall's path, and on another too where PET-MAD found a lower one from other orders of the moving rows. The values in r²SCAN, PBEsol, LDA and HSE06 are single points on the main method's structures, stretched to each one's own lattice, which tend to agree better than separate relaxations would. Our DFT code's energies are on a shifted 2×2×1 k-mesh, at a cutoff of 540 eV (510 in HSE06). Its search for lower electronic states was on for each of those points, which were closed shells, without spin.", "numerical_checks": "For 55 cases in AlN, GaN and ZnO, a cell of 1.5 or 2 times the area, with longer columns, changed 54 bindings by 0.012 eV on average (7% of their mean size, and 0.15 eV at most, though some under 0.04 eV rose by half or more), and one by 0.22 eV, or 46% (GaN's N vacancy with a charge of +3, which took another form in the wider cell). But the barrier through the defect, less the clean wall's, fell in 46 of the 47 that have one, on average by about 100% of its mean size, and in nine enough to change its sign. For three defects in PbTiO₃, at 2.25 times the area, those two changes were 27% and 87%. For six at HfO₂'s Pbca wall, at twice the area, they were 7% and 104%, and for a charged vacancy the second changed sign. At another of HfO₂'s (010) walls three bindings fell by 8 to 38%, most for a charged vacancy that had held the wall partway through a step. So barriers, and such bindings, hold only for the cell that is named. Other walls of fluorites, and the niobates, hadn't been compared so. In 16 cases VASP's bindings on the same structures differed by 4% on average. Three times as many shaken copies changed none of 15 defects in AlN, HfO₂ and PbTiO₃ by over 1 meV, but shakes can miss a lower form altogether. Only fluorites can have had such starts, and the method says if they did. ", "series": ["The 180° wall on (100), with the tetragonal pattern kept and the polar layers in register, moving so that each oxygen stays within its own tetrahedron of cations, in Hf₀.₅Zr₀.₅O₂ (ordered, in planes that alternate along c), on its own relaxed lattice, with a defect at (0.5, 0, 0.5) of the non-polar parent's cell, in a supercell of 192 sites, changing the defect", "The 180° wall on (100), with the tetragonal pattern kept and the polar layers in register, moving so that each oxygen stays within its own tetrahedron of cations, with Hf in place of a cation, neutral, at (0.5, 0, 0.5) of the non-polar parent's cell, in a supercell of 192 sites, changing the crystal"], "lab_check": "No measured wall energy, barrier or binding energy was found for HfO₂ or ZrO₂, so these values are unchecked. Of the first twelve 180° walls calculated in Hf₀.₅Zr₀.₅O₂, the main method's lowest is the one that is locally Pbca, which is the one that has been imaged (PMC8814215). That is a weak test, since earlier calculations agree. A preprint's line scans find more La at two of HfO₂'s walls than in the domains (arXiv:2603.15041), and our mark, set beforehand, was that La paired with a vacancy binds by over 0.05 eV at more than half of the walls. It does so at four of the six that were calculated, one of them by only 0.07 eV, and the other two give no binding, since the vacancy hops. That too is weak, as it tests only a sign, and our rule for telling a hop was settled after those runs.", "doubts": ["A free wall's step shifts one domain by 0.6 Å against the other. The fixed cell hinders that, which favours places midway through a step.", "Some of these results are doubtful; see the notes after them."], "frame": "The wall lies in the xy plane, with the domain A above it and B below, and a step moves it upwards, so that B grows. From the non-polar parent, A's cations are shifted against its anions towards +x, and B's towards −x, and at a 90° wall both towards +z as well. A row is a line of atoms along x.", "meanings": "The binding energy is how far the lowest of the wall's places lies below the defect deep in the domain that it prefers. It's about zero or negative for a defect that repels the wall. The highest climb is the largest rise from any place to a later one as the wall passes, where steps beyond those calculated are taken to have the clean barrier.", "binding_energy_eV": {"r²SCAN+rVV10": 0.003, "r²SCAN": 0.002, "PBEsol": 0.002, "LDA": 0.003, "HSE06": 0.001}, "energy_deep_in_B_less_that_deep_in_A_eV": {"r²SCAN+rVV10": 0.001, "r²SCAN": 0.002, "PBEsol": 0.0, "LDA": -0.001, "HSE06": 0.002}, "clean_wall's_barrier_eV": {"r²SCAN+rVV10": 0.281, "r²SCAN": 0.292, "PBEsol": 0.294, "LDA": 0.293, "HSE06": 0.297}, "barrier_of_the_step_through_the_defect_upwards_and_downwards_eV": {"r²SCAN+rVV10": [0.303, 0.303], "r²SCAN": [0.316, 0.316], "PBEsol": [0.315, 0.315], "LDA": [0.312, 0.312], "HSE06": [0.325, 0.325]}, "highest_climb_to_pass_the_defect_upwards_and_downwards_eV": {"r²SCAN+rVV10": [0.303, 0.303], "r²SCAN": [0.316, 0.316], "PBEsol": [0.316, 0.317], "LDA": [0.312, 0.312], "HSE06": [0.331, 0.332]}, "agreement": "Every method puts the defect's binding energy to the wall within 0.02 of zero. The methods agree on the sign of the barrier of the step through the defect, as the mean of its two directions, less the clean wall's, and span 32% of the largest value. The methods agree on the sign of the highest climb to pass the defect, in the harder direction, less the clean wall's barrier, and span 46% of the largest value.", "as_the_wall_passes": {"states": ["defect deep in A", "wall 6.6 Å below the defect", "top of band 1", "wall 3.9 Å below the defect", "top of band 2", "wall 1.3 Å below the defect", "top of band 3", "wall 1.3 Å above the defect", "top of band 4", "wall 3.9 Å above the defect", "top of band 5", "wall 6.6 Å above the defect", "defect deep in B"], "energies_eV": {"r²SCAN+rVV10": [0.0, -0.002, 0.279, 0.002, 0.278, -0.003, 0.3, -0.003, 0.278, 0.002, 0.277, -0.002, 0.001], "r²SCAN": [0.0, -0.002, 0.291, 0.003, 0.291, -0.002, 0.314, -0.002, 0.291, 0.003, 0.29, -0.002, 0.002], "PBEsol": [0.0, -0.002, 0.293, 0.001, 0.294, 0.0, 0.314, -0.001, 0.294, 0.002, 0.292, -0.002, 0.0], "LDA": [0.0, -0.002, 0.292, 0.0, 0.292, -0.004, 0.309, -0.004, 0.291, 0.001, 0.29, -0.003, -0.001], "HSE06": [0.0, -0.001, 0.297, 0.004, 0.3, 0.006, 0.33, 0.006, 0.3, 0.003, 0.296, -0.001, 0.002]}}, "in_r²SCAN+rVV10": {"clean_wall_energy_mJ_per_m2": 250, "single_domain": {"lattice_Å": {"a": 5.251, "b": 5.039, "c": 5.063}, "change_of_polarisation_as_the_wall_passes_by_Berry_phases_µC_per_cm2": 107.8}, "deep_in_A": {"Hf in place of Zr": {"distances_to_the_nearest_counter_ions_Å": [2.03, 2.12, 2.13, 2.14, 2.15, 2.22, 2.24, 3.25], "Bader_charge": 2.73}, "furthest_move_of_a_host_atom": "O, by 0.02 Å"}, "deep_in_B": {"Hf in place of Zr": {"distances_to_the_nearest_counter_ions_Å": [2.03, 2.11, 2.13, 2.14, 2.15, 2.22, 2.24, 3.25], "Bader_charge": 2.73}, "furthest_move_of_a_host_atom": "O, by 0.02 Å"}, "at_the_lowest_of_the_wall's_places": {"Hf in place of Zr": {"distances_to_the_nearest_counter_ions_Å": [2.04, 2.06, 2.09, 2.11, 2.17, 2.26, 2.28, 3.18], "Bader_charge": 2.73}, "furthest_move_of_a_host_atom": "O, by 0.02 Å"}}, "from_the_last_filled_level_to_the_first_empty_one_on_the_k-mesh_deep_in_A_deep_in_B_and_at_the_lowest_place_eV": {"r²SCAN+rVV10": [4.41, 4.45, 4.37], "HSE06": [5.54, 5.57, 5.5], "with_the_walls_and_no_defect": {"r²SCAN+rVV10": 4.38, "HSE06": 5.51}}, "structure_in_r²SCAN+rVV10": {"about": "The atoms within 3.9 Å of the defect at the lowest of the wall's places, in Å from it.", "atoms": ["Hf 0.000 0.000 0.000", "O 0.842 1.600 0.942", "O -1.403 1.369 -0.641", "O 1.088 -1.459 -1.023", "O -1.283 -0.985 1.349", "O 1.014 0.997 -1.638", "O 1.257 -1.001 1.588", "O -1.472 -1.191 -1.270", "O -1.781 1.648 2.050", "Zr -0.387 2.371 -2.304", "Hf 2.176 -0.328 -2.625", "Hf 2.497 -2.333 0.323", "Hf -2.569 -2.331 0.329", "Zr -0.387 -2.662 -2.305", "Zr 0.012 -2.389 2.628", "O -1.241 0.775 -3.243", "O 0.845 -3.431 0.942", "Hf 2.494 2.708 0.329", "O 0.738 0.961 3.510", "Zr 0.008 2.642 2.628", "Hf -2.566 2.706 0.323", "O 1.093 3.580 -1.028", "Hf -2.527 -0.014 2.953", "Hf 2.536 -0.014 2.951"]}, "notes_on_the_results": {"doubts": ["The clean barrier in this cell is 11% below that of the same wall in its narrowest cell, for equal areas."]}, "run_times": ["r²SCAN+rVV10 relaxation of the unit cell in our DFT code, with starts or steps proposed by the learned potential PET-MAD, and its Berry phases (12 atoms): 55 s on 8 vCPUs (AMD EPYC).", "r²SCAN+rVV10 relaxations and elastic bands of a clean wall in our DFT code, with starts or steps proposed by the learned potential PET-MAD and a rough term for long-range fields (96 atoms): 2,003 s on 16 vCPUs (AMD EPYC).", "r²SCAN+rVV10 single points in our DFT code, with a search for lower electronic states, 3 runs (96 to 192 atoms): 882 to 3,558 s each on 16 vCPUs (AMD EPYC, Intel Xeon).", "r²SCAN+rVV10 relaxations and elastic bands of the clean wall in the defect's cell, in our DFT code, with starts or steps proposed by the learned potential PET-MAD (192 atoms): 2,505 s on 32 vCPUs (AMD EPYC).", "r²SCAN+rVV10 relaxations of the defect with the wall at one place, in our DFT code, with starts or steps proposed by the learned potential PET-MAD, 8 runs (192 atoms): 189 to 558 s each on 16 vCPUs (AMD EPYC, Intel Xeon).", "r²SCAN+rVV10 relaxations in our DFT code, where the defect's forms at the wall's places differed, from each other's: 7 s on 16 vCPUs (Intel Xeon).", "a search by the learned potential PET-MAD for forms of the defect with one anion moved far, and r²SCAN+rVV10 relaxations in our DFT code of any low ones, 8 runs: 99 to 150 s each on 16 vCPUs (AMD EPYC, Intel Xeon).", "r²SCAN+rVV10 elastic bands of one step of the wall, in our DFT code, with starts or steps proposed by the learned potential PET-MAD, 5 runs (192 atoms): 1,287 to 3,615 s each on 16 vCPUs (AMD EPYC, Intel Xeon).", "r²SCAN relaxation of the unit cell in our DFT code, with starts or steps proposed by the learned potential PET-MAD, and its Berry phases (12 atoms): 61 s on 8 vCPUs (AMD EPYC).", "r²SCAN single points in our DFT code, with a search for lower electronic states, 2 runs (192 atoms): 1,176 to 2,241 s each on 16 vCPUs (AMD EPYC).", "PBEsol relaxation of the unit cell in our DFT code, with starts or steps proposed by the learned potential PET-MAD, and its Berry phases (12 atoms): 62 s on 8 vCPUs (AMD EPYC).", "PBEsol single points in our DFT code, with a search for lower electronic states, 2 runs (192 atoms): 437 to 877 s each on 16 vCPUs (Intel Xeon, Intel Xeon 6975P-C).", "LDA relaxation of the unit cell in our DFT code, with starts or steps proposed by the learned potential PET-MAD, and its Berry phases (12 atoms): 55 s on 8 vCPUs (AMD EPYC).", "LDA single points in our DFT code, with a search for lower electronic states, 2 runs (192 atoms): 300 to 844 s each on 16 vCPUs (AMD EPYC, Intel Xeon).", "HSE06 relaxation of the unit cell in our DFT code, with starts or steps proposed by the learned potential PET-MAD (12 atoms): 60 s on 8 vCPUs (AMD EPYC).", "HSE06 single points in our DFT code, with a search for lower electronic states, 2 runs (192 atoms): 170 to 301 s each on one H100."]}